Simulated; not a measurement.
{"formula": "PbZnO3", "space_group": "R3c", "property": "piezoelectric response", "method": {"name": "r²SCAN, from the Berry phases and stresses of strained cells, the Born charges and the vibrations at Γ, at 0 K", "program": "dft", "known_error": "In our tests of r²SCAN on three crystals like wurtzite, d₃₃ was 2 to 20% from the measured one, and a soft crystal's coefficients, or those whose electrons' and atoms' parts largely cancel, can be much further off."}, "notes": ["The coefficients are the independent ones of one domain, in Voigt's notation, with x along a and y in the plane of a and b. e is for a held strain, and d for a free crystal. Both change sign in the inverted crystal.", "The values leave out spin–orbit coupling.", "The remaining notes are on the crystal's structure and ground state.", "The gap of an oxide of Zn, Cd, In or tetravalent Sn in r²SCAN is often half the real one."], "caution": "Some of these results are doubtful; see the notes after them.", "structure": {"cell": {"a": 5.429, "c": 14.352}, "sites": [["Pb", "6a", 0, 0, 0], ["Zn", "6a", 0, 0, 0.218], ["O", "18b", 0.042, 0.3595, 0.2749]], "relaxed_in": "r²SCAN", "starting_structure": "a calculated one from the Materials Project"}, "values": {"largest_longitudinal_e_C_per_m2": null, "largest_longitudinal_d_pC_per_N": null, "largest_shear_d_pC_per_N": null, "size_of_hydrostatic_d_pC_per_N": null, "largest_longitudinal_g_mV_m_per_N": null, "largest_thickness_coupling_k2_percent": null, "largest_shear_thickness_coupling_k2_percent": null, "largest_clamped_film_e31f_C_per_m2": null, "largest_harvesting_figure_GPa": null, "e_C_per_m2": null, "d_pC_per_N": null}, "ground_state": {"method": "r²SCAN", "program": "dft", "energy_above_hull_meV_per_atom": 12, "magnetic_order": "none"}, "notes_on_the_results": {"notes": ["The numbers that follow are only as calculated, and are too unsure to count as results. In r²SCAN the least direct gap is only 0.22 eV, under our limit of 0.3 eV, below which the response to a field may not be converged.", "Piezoelectric stress coefficients, with x along a and y in the plane of a and b: e₁₅ = 0.32, e₂₂ = −0.06, e₃₁ = 0.96 and e₃₃ = 1.41 C/m². Strain coefficients, for a free crystal, as calculated but too unsure to count: d₁₅ = 6.2, d₂₂ = −0.3, d₃₁ = 0.8 and d₃₃ = 6.5 pC/N.", "Elastic constants, with the atoms free and no field: C₁₁ = 260, C₁₂ = 136, C₁₃ = 98.6, C₃₃ = 192, C₄₄ = 51.5 and C₁₄ = 3.9 GPa.", "The longitudinal e is largest in size along c, at +1.41 C/m². Of that, −0.16 comes from the electrons with the atoms held, and +1.57 from the atoms' shifts, to which the vibration at 201 cm⁻¹ (87% O, by kinetic energy) gives +1.69.", "A plate's most nearly longitudinal thickness vibration has a coupling k² of up to 4.6%, with the plate's normal along c. Along it, the static permittivity with the cell held is 24.3, and the stiffness against stretching is 192 GPa. A shear thickness vibration's k² is up to 1.4%, with the normal along (x, y, z) = (0.00, 0.98, 0.18). Its motion is along (x, y, z) = (0.00, −0.12, 0.99), with an e of 0.33 C/m² in size and a stiffness at zero field of 53.5 GPa. The static permittivity along that normal is 16.8.", "In a film that its substrate holds in the plane, the transverse coefficient e₃₁,f, which is the charge on its faces for a stretch in the plane, is up to 0.24 C/m² in size, with the film's normal along c. With that normal, e₃₁,f is +0.24 C/m² for any stretch in the plane. Of the +0.24, +0.27 comes from the electrons with the atoms held, and −0.03 from the atoms' shifts. The harvesting figure e₃₁,f²/ε is up to 0.25 GPa, with the normal along any direction 2° from c, where the film's relative permittivity is 25.5.", "In size, the largest longitudinal d is 6.5 pC/N, along c. The largest voltage coefficient g of a plate with electrodes on its faces, which is d over the free crystal's permittivity, both along its normal, is 28.8 mV m/N, along c. The largest shear coefficient of any cut is 6.2 pC/N in size, with the field along a, and the shear in a plane that contains the field. The hydrostatic coefficient, which is the polarisation that an equal pressure on all sides gives, is 8.1 pC/N in size. For a field along the polar axis, in whichever sense gives the larger result, the least of the three principal strain coefficients is 0.8 pC/N. That is no further from zero than its error of 0.8 pC/N, so its sign isn't settled."]}, "run_times": {"this_property": ["r²SCAN DFPT Γ-point phonons, permittivity and Born charges with their ground state (10 atoms, 7×7×7 k-mesh, further k-points of its own for the field's response): 53 s on 16 vCPUs (AMD EPYC).", "r²SCAN single point with Berry-phase polarisation (10 atoms, 9×9×9 k-mesh): 21 s on 4 vCPUs (AMD EPYC).", "r²SCAN single point with Berry-phase polarisation, 4 runs (10 atoms, 9×9×9 k-mesh): 11 to 14 s each on 16 vCPUs (AMD EPYC), summing to 51 s.", "Together these used 29 vCPU-minutes."]}}